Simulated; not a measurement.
{"formula": "DyVO4", "space_group": "I4_1/amd", "property": "relaxed structure and ground state", "method": {"name": "PBEsol", "program": "our DFT code", "in_general": "The crystal is relaxed with density functional theory in our DFT code, a plane-wave PAW code, using PBEsol, a GGA functional, with spin. DFT starts from a learned potential's guess (PET-MAD or PET-OMat) where that lies near the starting structure, and from the starting structure too where the guess goes far. A few collinear magnetic orders are tried wherever a moment survives, and the relaxation keeps the starting symmetry unless such an order lowers it. All this is at 0 K, for perfectly ordered crystals, without zero-point energy, spin–orbit coupling, a Hubbard U or long-range dispersion forces.", "caveats": ["Holding 4f in the core can leave false steps in formation energy against La and Lu, which keep it in the valence. We haven't measured them in PBEsol. A frozen 4f shell overstates the lanthanides' contraction. In our r²SCAN tests against measured cells, insulators' volumes were typically 2% too large with Pr or Nd and 1 to 2% too small with Dy to Tm, against 0.5% too large with Y, La or Lu.", "Our PAW files hold the 4f electrons of Dy in the core, as those of a trivalent ion, so its 4f moments and levels are left out unless a method treats that shell by name."]}, "notes": ["Dy is calculated as trivalent, with its 4f electrons held in the core, so their moment and levels are left out. Its PAW file is pslibrary's, regenerated by Quantum ESPRESSO 7.5's atomic code with an added f projector that was set by agreement with VASP.", "Holding 4f in the core can leave false steps in formation energy against La and Lu, which keep it in the valence. We haven't measured them in PBEsol. A frozen 4f shell overstates the lanthanides' contraction. In our r²SCAN tests against measured cells, insulators' volumes were typically 2% too large with Pr or Nd and 1 to 2% too small with Dy to Tm, against 0.5% too large with Y, La or Lu."], "values": {"volume_Å3_per_atom": 13.11, "density_g_per_cm3": 5.86, "formation_energy_eV_per_atom": -3.104, "band_gap_eV": 2.93, "least_direct_gap_eV": 2.93, "magnetic_order_without_4f_moments": "none"}, "structure": {"origin_choice": 2, "cell": {"a": 7.108, "c": 6.229}, "sites": [["Dy", "4a", 0, 0.75, 0.125], ["V", "4b", 0, 0.25, 0.375], ["O", "16h", 0, 0.0655, 0.1997]], "relaxed_in": "PBEsol", "starting_structure": "a measured one from the Crystallography Open Database", "before_relaxation": {"space_group": "I4_1/amd", "origin_choice": 2, "cell": {"a": 7.143, "c": 6.313}, "sites": [["Dy", "4a", 0, 0.75, 0.125], ["V", "4b", 0, 0.25, 0.375], ["O", "16h", 0, 0.065, 0.199]]}}, "measured": ["Measured at an unlisted temperature: a = 7.143 Å and c = 6.313 Å (Fuess and Kallel, Journal of Solid State Chemistry 5, 11, 1972; COD 1526060). The relaxed volume is 2.3% smaller. In the measured cell, the relaxed fractional coordinates put every atom within 0.01 Å of its measured place."], "notes_on_the_results": {"notes": ["Relaxed DyVO₄: space group I4_1/amd, 12 atoms in the primitive cell, 13.11 Å³ per atom, 5.86 g/cm³", "Neighbours: Dy has 8 O (4 at 2.29 and 4 at 2.41 Å) [distorted DyO₈ triangular dodecahedron]. V has 4 O at 1.71 Å [VO₄ tetrahedron, angles 100 to 114°]. O has 1 V at 1.71 Å and 2 Dy at 2.29 and 2.41 Å. The shortest Dy–V distance is 3.11 Å, Dy–Dy 3.88 Å and V–V 3.88 Å.", "Formation energy: −3.104 eV per atom, from hcp Dy (space group P6_3/mmc), bcc V (space group Im-3m) and O₂ molecules.", "Magnetism: no moments survive from a start with parallel spins. Dy's 4f moment is left out, since its 4f electrons are held in the core.", "Band gap (PBEsol): 2.93 eV, direct, at Γ."]}, "run_times": {"this_calculation": ["Our DFT code, PBEsol single point, 2 runs (12 atoms): 6 s (256 k-points) and 9 s (4×4×4 k-mesh, spin-polarised) on 4 vCPUs (Intel Xeon).", "Our DFT code, PBEsol relaxation (12 atoms, 4×4×4 k-mesh, 6 steps): 16 s on 4 vCPUs (Intel Xeon).", "Our DFT code, PBEsol single point with band energies, 2 runs (12 atoms, 4×4×4 k-mesh): 4 s (bands at 9 k-points) and 8 s (bands at 60 k-points) on 4 vCPUs (Intel Xeon).", "Together these used 2.9 vCPU-minutes."]}}